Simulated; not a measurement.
{"formula": "RbLiLaBr5", "space_group": "C2/c", "property": "band gap", "method": {"name": "HSE06, without phonons or spin–orbit coupling, but for the values that name the coupling", "program": "dft"}, "notes": ["HSE06's band edges were sought on its k-mesh, at points where the ground state's bands lie at or near their edges, and where its own levels pointed to a narrower gap. So a place that symmetry doesn't fix is usually taken from those bands, and is only rough.", "The change that spin–orbit coupling makes to the gap is from HSE06 made self-consistent with it.", "Coordinates of k are in the reciprocal axes of the conventional cell."], "values": {"band_gap_eV": 5.36, "gap_type": "direct", "valence_top_at": "near k = (0, 0.22, 0)", "conduction_bottom_at": "near k = (0, 0.22, 0)", "least_direct_gap_eV": 5.36, "band_gap_with_spin_orbit_eV": 5.24, "valence_top_with_spin_orbit_at": "Γ", "conduction_bottom_with_spin_orbit_at": "Γ", "least_direct_gap_with_spin_orbit_eV": 5.24}, "structure": {"cell": {"a": 9.221, "b": 12.817, "c": 10.484, "beta": 110.55}, "sites": [["Rb", "4e", 0, 0.3652, 0.25], ["Li", "4e", 0, 0.6869, 0.25], ["La", "4a", 0, 0, 0], ["Br", "4e", 0, 0.1019, 0.25], ["Br", "8f", 0.1245, 0.2012, 0.6221], ["Br", "8f", 0.1814, 0.4258, 0.9451]], "relaxed_in": "r²SCAN+rVV10", "starting_structure": "a calculated one from the Alexandria database"}, "ground_state": {"method": "r²SCAN+rVV10", "program": "dft", "energy_above_hull_meV_per_atom": 83, "band_gap_eV": 4.4, "magnetic_order": "none"}, "notes_on_the_results": {"notes": ["The conduction bands are as low at Γ, to within 0.01 eV."], "on_the_method": {"known_error": "In our tests on ten ionic halides to which it gave 4 to 6 eV, HSE06 was 1.1 to 2.6 eV narrower than the measured band gap."}}, "run_times": {"this_property": ["HSE06 single point with band energies, 2 runs (16 atoms): 10 s (9 k-points, bands at 6 k-points) and 15 s (12 k-points, bands at 5 k-points) on 16 vCPUs (AMD EPYC).", "r²SCAN+SOC single point with band energies (16 atoms, 12 k-points, with a search for the band edges over many further k-points): 16 s on 16 vCPUs (AMD EPYC).", "HSE06+SOC single point with band energies (16 atoms, 9 k-points, bands at 1 k-point): 27 s on 32 vCPUs (AMD EPYC).", "r²SCAN single point (16 atoms, 18 k-points): 12 s on 4 vCPUs (AMD EPYC).", "r²SCAN single point (16 atoms, 84 k-points): 4 s on 16 vCPUs (AMD EPYC).", "r²SCAN single point with band energies, 2 runs (16 atoms, 18 k-points): 6 s (bands at 55 k-points) and 13 s (bands at 29 k-points) on 16 vCPUs (AMD EPYC).", "Together these used 32 vCPU-minutes."]}}